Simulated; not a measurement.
{"formula": "Y6Te2Se", "space_group": "C2/m", "property": "plasma frequency and Fermi velocity", "method": {"name": "r²SCAN+rVV10", "program": "The DFT code and BoltzTraP2 26.3.1", "known_error": "In our tests on 28 metals, its plasma frequencies missed the measured ones by 13% in the median and were mostly too high, most of all in the magnets Fe and FeSn, at 1.7 and 2.6 times the measured."}, "notes": ["BoltzTraP2 interpolated the bands from 1662 irreducible k-points. The sums over the Fermi surface are at 300 K, without spin–orbit coupling. The plasma frequency is Drude's, unscreened. All electrons are taken to have one mean free path λ, which isn't calculated. Correlations that make electrons heavier are left out."], "values": {"plasma_frequency_eV": 2.09, "rms_fermi_velocity_1e5_m_per_s": 2.98, "resistivity_times_mean_free_path_1e-16_ohm_m2": 35.4, "lowest_plasma_frequency_eV": 1.46, "highest_plasma_frequency_eV": 2.61, "resistivity_times_mean_free_path_along_best_axis_1e-16_ohm_m2": 22.4, "resistivity_times_mean_free_path_along_worst_axis_1e-16_ohm_m2": 69.3}, "structure": {"cell": {"a": 12.464, "b": 4.063, "c": 9.943, "beta": 92.91}, "sites": [["Y", "4i", 0.0551, 0, 0.2777], ["Y", "4i", 0.3574, 0, 0.0609], ["Y", "4i", 0.3606, 0, 0.4528], ["Te", "4i", 0.2534, 0, 0.7511], ["Se", "2a", 0, 0, 0]], "relaxed_in": "r²SCAN+rVV10", "starting_structure": "a calculated one from the Alexandria database"}, "ground_state": {"method": "r²SCAN+rVV10", "program": "dft", "energy_above_hull_meV_per_atom": 34, "magnetic_order": "none"}, "notes_on_the_results": {"notes": ["The plasma frequency is 2.61 eV along b, 2.03 at 9° from a and 1.46 at 9° from the normal to the ab plane, with a root mean square of 2.09. On their own k-mesh, these sums have 0.52 states per eV and atom at the Fermi level.", "The resistivity times λ is 22.4 × 10⁻¹⁶ Ω m² along b, 38.9 at 2° from a and 69.3 at 2° from the normal to the ab plane, with a harmonic mean of 35.4."]}, "run_times": {"this_property": ["r²SCAN+rVV10 single point with band energies, 7 runs (9 atoms, 200 k-points): from 12 s (bands at 85 k-points) to 46 s (bands at 1,662 k-points) on 16 vCPUs (AMD EPYC), summing to 2.4 min.", "BoltzTraP2, band interpolation and Boltzmann transport, 4 runs (9 atoms, 7 bands): from 3 s (85 irreducible k-points) to 15 s (1,662 irreducible k-points) on 4 vCPUs (AMD EPYC), summing to 25 s.", "Together these used 40 vCPU-minutes."]}}